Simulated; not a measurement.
{"formula": "NiRhCuGe", "space_group": "F-43m", "property": "band gap", "method": {"name": "HSE06, without phonons or spin–orbit coupling", "program": "dft", "known_error": "In our tests HSE06 closed several narrow gaps, of up to 0.3 eV, and an optical one of 0.75 eV. A zero can also be false where the real crystal has a lower symmetry."}, "structure": {"cell": {"a": 5.82}, "sites": [["Ni", "4a", 0, 0, 0], ["Rh", "4b", 0.5, 0.5, 0.5], ["Cu", "4c", 0.25, 0.25, 0.25], ["Ge", "4d", 0.75, 0.75, 0.75]], "relaxed_in": "r²SCAN", "starting_structure": "a calculated one from the Alexandria database"}, "values": {"band_gap_eV": 0.0}, "ground_state": {"method": "r²SCAN", "program": "dft", "energy_above_hull_meV_per_atom": 79, "band_gap_eV": 0.0, "magnetic_order": "none"}, "run_times": {"this_property": ["HSE06 single point with band energies (4 atoms, 7×7×7 k-mesh, bands at 7 k-points): 15 s on 16 vCPUs (AMD EPYC)."]}}